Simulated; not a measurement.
{"series": "Guests in place of Ir at 0.0 and 3.8 Å in Ir(100)", "what_changes": "the guest", "about": "These values are gathered from the members' own records, and the series may have further members that aren't given here. A pair of members is compared in the methods that have both. The methods disagree on it if two put it in opposite orders, each by more than any stated margin, and it's otherwise too close to tell if one is within that margin. Signs are counted likewise. A percentage is null where the mean size is within the margin. Agreement between methods doesn't show that they're right.", "quantities": [{"quantity": "the formation energy at the inner site, in eV", "methods_and_checks": ["Plane-wave PAW DFT in VASP 6.6.1, with its usual datasets at 450 eV. rev-vdW-DF2 made the structures, from the proposals of the learned potential PET-MAD. RPBE, BEEF-vdW and r²SCAN+rVV10 are single points on those, with all lengths scaled to each one's own lattice. The face is an ideal one, in a small cell with no other defect, and energies are electronic unless they say otherwise. The outer site is that element's outermost, and the inner one the deepest that was calculated on the same sublattice, each with its depth under the face's outermost atoms. B, C, N, O, P, S, the halogens, Ga, As, In and Sb are counted from their hydrides less H2, H from H2, Mn from its free atom, and the rest from their solids. Our check against measurements, mostly quoted ones, had only lone atoms in pure metals, with no halogen and only two on a lattice site. It added the interstitials' zero-point energies. For the deepest H's energy against the enthalpy of solution in the bulk, in 14 cases (H), rev-vdW-DF2 was off by a mean 0.11 eV (24% of their mean size), and by 21% in the changes between them, which met our mark. The first figure is 42% in RPBE, 52% in BEEF-vdW and 23% in r²SCAN+rVV10. For the face's state against the deepest, beside the enthalpy of segregation, in 15 cases (C, S, Si and H), rev-vdW-DF2 was off by a mean 0.29 eV (23% of their mean size), and by 56% in the changes between them, which missed our mark. The first figure is 25% in RPBE, 25% in BEEF-vdW and 30% in r²SCAN+rVV10. Those on a lattice site were off by 0.70 eV (50%) and 0.75 eV (79%), against measurements that we had marked beforehand as weak."], "members": [{"member": "H", "note": "At 0.0 Å the guest lies 1.1 Å off the site, at the side of the vacancy, whose own cost these energies include. At 3.8 Å the guest lies 1.2 Å off the site, at the side of the vacancy, whose own cost these energies include. The state at 0.0 Å isn't the lowest that was found. A structure with the guest over 2.4 Å from the site lies 0.72 eV lower, in rev-vdW-DF2 on the structures' mesh, and such structures weren't sought for themselves. The state at 1.8 Å isn't the lowest that was found. A structure with the guest over 2.4 Å from the site lies 0.73 eV lower, in rev-vdW-DF2 on the structures' mesh, and such structures weren't sought for themselves.", "rev-vdW-DF2": 2.13, "RPBE": 1.97, "BEEF-vdW": 2.19, "r²SCAN+rVV10": 2.0}, {"member": "B", "note": "At 0.0 Å the guest lies 2.0 Å off the site, beside or over the vacancy, rather than in it. At 3.8 Å the guest lies 1.4 Å off the site, beside or over the vacancy, rather than in it."}, {"member": "C", "note": "At 0.0 Å the guest lies 2.1 Å off the site, beside or over the vacancy, rather than in it. At 3.8 Å the guest lies 1.9 Å off the site, beside or over the vacancy, rather than in it.", "rev-vdW-DF2": 4.42, "RPBE": 4.44, "BEEF-vdW": 4.35, "r²SCAN+rVV10": 4.61}, {"member": "N", "note": "At 0.0 Å the guest lies 2.3 Å off the site, beside or over the vacancy, rather than in it. At 3.8 Å the guest lies 1.0 Å off the site, beside or over the vacancy, rather than in it.", "rev-vdW-DF2": 4.72, "RPBE": 4.93, "BEEF-vdW": 4.73, "r²SCAN+rVV10": 4.94}, {"member": "O", "note": "At 0.0 Å the guest lies 2.4 Å off the site, beside or over the vacancy, rather than in it. At 3.8 Å the guest lies 1.1 Å off the site, beside or over the vacancy, rather than in it. The state at 0.0 Å isn't the lowest that was found. A structure with the guest over 2.4 Å from the site lies 0.04 eV lower, in rev-vdW-DF2 on the structures' mesh, and such structures weren't sought for themselves. The state at 1.8 Å isn't the lowest that was found. A structure with the guest over 2.4 Å from the site lies 2.25 eV lower, in rev-vdW-DF2 on the structures' mesh, and such structures weren't sought for themselves.", "rev-vdW-DF2": 4.35, "RPBE": 4.58, "BEEF-vdW": 4.4, "r²SCAN+rVV10": 4.41}, {"member": "F", "note": "At 0.0 Å the guest lies 2.3 Å off the site, beside or over the vacancy, rather than in it.", "rev-vdW-DF2": 4.39, "RPBE": 4.66, "BEEF-vdW": 4.34, "r²SCAN+rVV10": 4.39}, {"member": "Mg"}, {"member": "Al", "rev-vdW-DF2": -1.26, "RPBE": -1.31, "BEEF-vdW": -1.31, "r²SCAN+rVV10": -1.43}, {"member": "Si", "RPBE": -0.2, "BEEF-vdW": -0.2}, {"member": "P", "note": "At 0.0 Å the guest lies 2.2 Å off the site, beside or over the vacancy, rather than in it.", "rev-vdW-DF2": 1.13, "RPBE": 1.56, "BEEF-vdW": 1.22, "r²SCAN+rVV10": 1.36}, {"member": "S", "rev-vdW-DF2": 2.45, "RPBE": 2.96, "BEEF-vdW": 2.6, "r²SCAN+rVV10": 2.76}, {"member": "Cl", "note": "The state at 1.8 Å isn't the lowest that was found. A structure with the guest over 2.4 Å from the site lies 4.54 eV lower, in rev-vdW-DF2 on the structures' mesh, and such structures weren't sought for themselves.", "rev-vdW-DF2": 4.86, "RPBE": 5.46, "BEEF-vdW": 5.08, "r²SCAN+rVV10": 5.23}, {"member": "Sc", "rev-vdW-DF2": -1.96, "RPBE": -1.78, "BEEF-vdW": -1.92, "r²SCAN+rVV10": -2.08}, {"member": "Ti", "rev-vdW-DF2": -2.4, "RPBE": -2.32, "BEEF-vdW": -2.32, "r²SCAN+rVV10": -2.59}, {"member": "Mn", "rev-vdW-DF2": -4.37, "RPBE": -3.81, "BEEF-vdW": -3.84, "r²SCAN+rVV10": -4.24}, {"member": "Co", "note": "The state at 1.8 Å has a moment in r²SCAN+rVV10 that differs from rev-vdW-DF2's by over 0.8 μB, so that method's structure may differ too.", "rev-vdW-DF2": 0.2}, {"member": "Cu"}, {"member": "Zn", "rev-vdW-DF2": 0.06, "RPBE": 0.02, "BEEF-vdW": 0.01}, {"member": "Ga", "rev-vdW-DF2": -1.67, "RPBE": -1.39, "BEEF-vdW": -1.61, "r²SCAN+rVV10": -1.93}, {"member": "Ge", "note": "The state at 1.8 Å isn't the lowest that was found. A structure with the guest over 2.4 Å from the site lies 1.02 eV lower, in rev-vdW-DF2 on the structures' mesh, and such structures weren't sought for themselves."}, {"member": "As", "note": "At 0.0 Å the guest lies 2.4 Å off the site, beside or over the vacancy, rather than in it. The state at 1.8 Å isn't the lowest that was found. A structure with one of the film's atoms moved by over 1.5 Å lies 0.15 eV lower, in rev-vdW-DF2 on the structures' mesh, and such structures weren't sought for themselves."}, {"member": "Br", "note": "The state at 1.8 Å isn't the lowest that was found. A structure with the guest over 2.4 Å from the site lies 3.89 eV lower, in rev-vdW-DF2 on the structures' mesh, and such structures weren't sought for themselves.", "rev-vdW-DF2": 4.68, "RPBE": 5.34, "BEEF-vdW": 4.91, "r²SCAN+rVV10": 5.24}, {"member": "Nb", "rev-vdW-DF2": -1.76, "RPBE": -1.72, "BEEF-vdW": -1.72, "r²SCAN+rVV10": -1.89}, {"member": "Mo"}, {"member": "Ru", "BEEF-vdW": -0.1}, {"member": "Rh", "rev-vdW-DF2": -0.09, "RPBE": -0.09, "BEEF-vdW": -0.08, "r²SCAN+rVV10": -0.1}, {"member": "Ag", "rev-vdW-DF2": 1.38, "RPBE": 1.46, "BEEF-vdW": 1.48, "r²SCAN+rVV10": 1.41}, {"member": "In", "rev-vdW-DF2": -1.43, "BEEF-vdW": -1.38, "r²SCAN+rVV10": -1.63}, {"member": "Sn", "rev-vdW-DF2": 0.7}, {"member": "Sb", "note": "The state at 1.8 Å isn't the lowest that was found. A structure with the guest over 2.4 Å from the site lies 2.20 eV lower, in rev-vdW-DF2 on the structures' mesh, and such structures weren't sought for themselves.", "RPBE": 0.3}, {"member": "I", "note": "The state at 1.8 Å isn't the lowest that was found. A structure with the guest over 2.4 Å from the site lies 4.39 eV lower, in rev-vdW-DF2 on the structures' mesh, and such structures weren't sought for themselves.", "rev-vdW-DF2": 4.36, "RPBE": 5.0, "BEEF-vdW": 4.47, "r²SCAN+rVV10": 4.87}, {"member": "Hf", "rev-vdW-DF2": -2.24, "RPBE": -2.13, "BEEF-vdW": -2.21, "r²SCAN+rVV10": -2.43}, {"member": "Ta", "rev-vdW-DF2": -1.91, "RPBE": -1.89, "BEEF-vdW": -1.91, "r²SCAN+rVV10": -2.05}, {"member": "W"}, {"member": "Pt", "BEEF-vdW": 0.2}]}, {"quantity": "the energy at the outer site over that at the inner, in eV", "methods_and_checks": ["Plane-wave PAW DFT in VASP 6.6.1, with its usual datasets at 450 eV. rev-vdW-DF2 made the structures, from the proposals of the learned potential PET-MAD. RPBE, BEEF-vdW and r²SCAN+rVV10 are single points on those, with all lengths scaled to each one's own lattice. The face is an ideal one, in a small cell with no other defect, and energies are electronic unless they say otherwise. The outer site is that element's outermost, and the inner one the deepest that was calculated on the same sublattice, each with its depth under the face's outermost atoms. B, C, N, O, P, S, the halogens, Ga, As, In and Sb are counted from their hydrides less H2, H from H2, Mn from its free atom, and the rest from their solids. Our check against measurements, mostly quoted ones, had only lone atoms in pure metals, with no halogen and only two on a lattice site. It added the interstitials' zero-point energies. For the deepest H's energy against the enthalpy of solution in the bulk, in 14 cases (H), rev-vdW-DF2 was off by a mean 0.11 eV (24% of their mean size), and by 21% in the changes between them, which met our mark. The first figure is 42% in RPBE, 52% in BEEF-vdW and 23% in r²SCAN+rVV10. For the face's state against the deepest, beside the enthalpy of segregation, in 15 cases (C, S, Si and H), rev-vdW-DF2 was off by a mean 0.29 eV (23% of their mean size), and by 56% in the changes between them, which missed our mark. The first figure is 25% in RPBE, 25% in BEEF-vdW and 30% in r²SCAN+rVV10. Those on a lattice site were off by 0.70 eV (50%) and 0.75 eV (79%), against measurements that we had marked beforehand as weak."], "members": [{"member": "H", "note": "At 0.0 Å the guest lies 1.1 Å off the site, at the side of the vacancy, whose own cost these energies include. At 3.8 Å the guest lies 1.2 Å off the site, at the side of the vacancy, whose own cost these energies include. The state at 0.0 Å isn't the lowest that was found. A structure with the guest over 2.4 Å from the site lies 0.72 eV lower, in rev-vdW-DF2 on the structures' mesh, and such structures weren't sought for themselves. The state at 1.8 Å isn't the lowest that was found. A structure with the guest over 2.4 Å from the site lies 0.73 eV lower, in rev-vdW-DF2 on the structures' mesh, and such structures weren't sought for themselves.", "rev-vdW-DF2": -1.22, "RPBE": -1.1, "BEEF-vdW": -1.22, "r²SCAN+rVV10": -1.22}, {"member": "B", "note": "At 0.0 Å the guest lies 2.0 Å off the site, beside or over the vacancy, rather than in it. At 3.8 Å the guest lies 1.4 Å off the site, beside or over the vacancy, rather than in it.", "rev-vdW-DF2": -1.94, "RPBE": -1.81, "BEEF-vdW": -1.85, "r²SCAN+rVV10": -2.07}, {"member": "C", "note": "At 0.0 Å the guest lies 2.1 Å off the site, beside or over the vacancy, rather than in it. At 3.8 Å the guest lies 1.9 Å off the site, beside or over the vacancy, rather than in it.", "rev-vdW-DF2": -2.68, "RPBE": -2.54, "BEEF-vdW": -2.61, "r²SCAN+rVV10": -2.86}, {"member": "N", "note": "At 0.0 Å the guest lies 2.3 Å off the site, beside or over the vacancy, rather than in it. At 3.8 Å the guest lies 1.0 Å off the site, beside or over the vacancy, rather than in it.", "rev-vdW-DF2": -3.55, "RPBE": -3.54, "BEEF-vdW": -3.5, "r²SCAN+rVV10": -3.75}, {"member": "O", "note": "At 0.0 Å the guest lies 2.4 Å off the site, beside or over the vacancy, rather than in it. At 3.8 Å the guest lies 1.1 Å off the site, beside or over the vacancy, rather than in it. The state at 0.0 Å isn't the lowest that was found. A structure with the guest over 2.4 Å from the site lies 0.04 eV lower, in rev-vdW-DF2 on the structures' mesh, and such structures weren't sought for themselves. The state at 1.8 Å isn't the lowest that was found. A structure with the guest over 2.4 Å from the site lies 2.25 eV lower, in rev-vdW-DF2 on the structures' mesh, and such structures weren't sought for themselves.", "rev-vdW-DF2": -3.3, "RPBE": -3.31, "BEEF-vdW": -3.29, "r²SCAN+rVV10": -3.41}, {"member": "F", "note": "At 0.0 Å the guest lies 2.3 Å off the site, beside or over the vacancy, rather than in it.", "rev-vdW-DF2": -3.69, "RPBE": -3.94, "BEEF-vdW": -3.75, "r²SCAN+rVV10": -3.83}, {"member": "Mg", "rev-vdW-DF2": -1.12, "RPBE": -0.9, "BEEF-vdW": -0.97, "r²SCAN+rVV10": -1.04}, {"member": "Al", "RPBE": -0.32, "BEEF-vdW": -0.36, "r²SCAN+rVV10": -0.43}, {"member": "Si", "rev-vdW-DF2": -1.06, "RPBE": -0.9, "r²SCAN+rVV10": -1.04}, {"member": "P", "note": "At 0.0 Å the guest lies 2.2 Å off the site, beside or over the vacancy, rather than in it.", "rev-vdW-DF2": -3.1, "RPBE": -3.19, "BEEF-vdW": -3.06, "r²SCAN+rVV10": -3.49}, {"member": "Sc", "rev-vdW-DF2": -1.06, "BEEF-vdW": -0.91, "r²SCAN+rVV10": -1.13}, {"member": "Ti"}, {"member": "Mn", "BEEF-vdW": -0.22, "r²SCAN+rVV10": -0.4}, {"member": "Co", "note": "The state at 1.8 Å has a moment in r²SCAN+rVV10 that differs from rev-vdW-DF2's by over 0.8 μB, so that method's structure may differ too.", "rev-vdW-DF2": -0.15, "r²SCAN+rVV10": -0.23}, {"member": "Cu", "rev-vdW-DF2": -0.71, "BEEF-vdW": -0.7, "r²SCAN+rVV10": -0.63}, {"member": "Zn", "RPBE": -0.87, "r²SCAN+rVV10": -0.85}, {"member": "Ga", "rev-vdW-DF2": -1.22, "RPBE": -1.07, "BEEF-vdW": -1.12, "r²SCAN+rVV10": -1.09}, {"member": "Ge", "note": "The state at 1.8 Å isn't the lowest that was found. A structure with the guest over 2.4 Å from the site lies 1.02 eV lower, in rev-vdW-DF2 on the structures' mesh, and such structures weren't sought for themselves.", "rev-vdW-DF2": -1.79, "RPBE": -1.6, "BEEF-vdW": -1.65, "r²SCAN+rVV10": -1.7}, {"member": "As", "note": "At 0.0 Å the guest lies 2.4 Å off the site, beside or over the vacancy, rather than in it. The state at 1.8 Å isn't the lowest that was found. A structure with one of the film's atoms moved by over 1.5 Å lies 0.15 eV lower, in rev-vdW-DF2 on the structures' mesh, and such structures weren't sought for themselves.", "rev-vdW-DF2": -3.08, "RPBE": -3.14, "BEEF-vdW": -3.0, "r²SCAN+rVV10": -3.43}, {"member": "Nb", "rev-vdW-DF2": 0.09, "BEEF-vdW": 0.21, "r²SCAN+rVV10": 0.05}, {"member": "Mo", "BEEF-vdW": 0.51}, {"member": "Ru", "rev-vdW-DF2": 0.22, "RPBE": 0.23, "BEEF-vdW": 0.22}, {"member": "Rh", "rev-vdW-DF2": -0.21, "RPBE": -0.21, "r²SCAN+rVV10": -0.2}, {"member": "Ag", "rev-vdW-DF2": -1.55, "RPBE": -1.59, "BEEF-vdW": -1.63, "r²SCAN+rVV10": -1.59}, {"member": "In", "rev-vdW-DF2": -2.26, "RPBE": -2.11, "BEEF-vdW": -2.11, "r²SCAN+rVV10": -2.17}, {"member": "Sn", "rev-vdW-DF2": -2.53, "RPBE": -2.32, "BEEF-vdW": -2.31, "r²SCAN+rVV10": -2.44}, {"member": "Sb", "note": "The state at 1.8 Å isn't the lowest that was found. A structure with the guest over 2.4 Å from the site lies 2.20 eV lower, in rev-vdW-DF2 on the structures' mesh, and such structures weren't sought for themselves.", "rev-vdW-DF2": -3.03, "RPBE": -2.8, "BEEF-vdW": -2.74, "r²SCAN+rVV10": -3.02}, {"member": "Hf", "RPBE": -0.47, "BEEF-vdW": -0.39, "r²SCAN+rVV10": -0.57}, {"member": "Ta", "rev-vdW-DF2": 0.3, "RPBE": 0.38, "r²SCAN+rVV10": 0.29}, {"member": "W", "rev-vdW-DF2": 0.66, "RPBE": 0.72}, {"member": "Pt", "BEEF-vdW": -0.67}]}]}